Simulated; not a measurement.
{"material": "amorphous SiO₂/largely crystalline HfO₂ with an oxide layer of 50% Nb and 50% Y", "family": "dipole layers between amorphous silica and largely crystalline hafnia", "design": {"dopant": "Nb", "codopant": "Y", "share": 50}, "added_cations_1e14_per_cm2": {"Nb": 3.63, "Y": 3.63}, "method": "Learned potentials made this structure. NEP89 quenched the two films, and PET-MAD relaxed them, and then, with every mass set to 25 u, melted the middle of the stack at 5000 K, held it at 3200 K for 4.5 ps, cooled it to 1400 K in 9 ps and then to 100 K, and relaxed it. r²SCAN at 500 eV (PAW, Γ point, dipole correction) then relaxed it for up to 12 steps, towards 0.12 eV/Å. Atoms tagged 0 stayed where the potentials put them, and those tagged 2 moved as one body. The undoped stacks' and crystalline oxides' values were calculated beforehand in the DFT code, with the same PAW files. A threshold shift is the vacuum step of a blank, which is the same stack with a layer of HfO₂, less this stack's.", "check_against_measurements": "This method missed its check: for six elements, differences between mean shifts were 0.32 V off, where 0.25 was allowed and predicting no change gives 0.44. That supports a large change's direction, and not its size. The other quantities are unchecked. No measured shift was compared for Nb. Measured with Y alone, in other stacks: −0.14 V for 0.1 nm of its oxide, and −0.22 V for 0.7 nm (Zheng et al., IEEE Transactions on Electron Devices, 2022).", "limits": "There is no silicon channel, gate metal or fixed charge, and the layer was put at the interface by hand. The potentials have no explicit long-range electrostatics. PET-MAD's energies favour large dipoles more than r²SCAN's do, so it probably exaggerates differences between layers. The slab's free faces can set its gap. The melt's height is fixed by an assumed volume for each oxide, which the added thickness mostly repeats.", "note": "This is one small glass. Its step scatters from glass to glass by 0.6 to 1.2 V, depending on the layer, so only the mean of many is a prediction. A state's shares are as the DFT code divides it among the atoms, and another division would give other shares.", "zero_of_the_shifts": "The blank only adds HfO₂ to HfO₂, which should shift nothing, yet its vacuum step lies 0.26 ± 0.05 V from that of the stack with no layer, for an unknown cause. So the zero of these shifts is unsure by about that much, and those from the blank were mostly more negative than the measured ones. This layer's mean shift is negative from the blank and positive from the stack with no layer, so the calculation doesn't show which way it moves a threshold.", "threshold_shift_of_all_cells_V": {"mean": -0.158, "standard_error": 0.061, "cells": 126, "mean_from_the_stack_with_no_layer": 0.104}, "r2SCAN": {"vacuum_step_hafnia_less_silica_eV": -2.398, "slab_gap_eV": 2.869, "highest_filled_state_shares": {"O": 0.95, "Si": 0.03, "Hf": 0.0, "Nb": 0.0, "Y": 0.02}, "lowest_empty_state_shares": {"O": 0.33, "Si": 0.0, "Hf": 0.06, "Nb": 0.6, "Y": 0.01}, "threshold_shift_V": 1.122, "largest_force_left_eV_per_angstrom": 0.462, "dopants": {"Nb": {"effective_coordination_number": 4.44, "oxygen_bond_angstrom": 1.915, "share_of_its_oxygens_on_Si": 0.22, "share_of_its_oxygens_on_Hf": 0.61}, "Y": {"effective_coordination_number": 5.33, "oxygen_bond_angstrom": 2.27, "share_of_its_oxygens_on_Si": 0.45, "share_of_its_oxygens_on_Hf": 0.45}}, "Si_O_Si_bridges": 41, "oxygens_on_one_Si": 14, "O_O_bonds": 0}, "structure_from_the_learned_potentials": {"cell_angstrom": [10.5, 10.5, 30.0], "elements": "O O O O O O Si O Si Si Si O O O O O Si Si Si O O O O O O Si Si Si O O O Si O O O O Si O O O O Si O O O O Si Si O O Si Si O O Si O O O O O Si Si Si Si O O O Si O O O Si O O Hf O O Hf Hf Hf O O O Hf O O O O Hf O O O Hf O O Hf O O O O Hf O Hf O O Hf O O O O O O Hf Hf Hf O Hf Hf O O O Hf Hf O Hf O O O Hf O Hf O O O O O O O O Hf Hf O O Hf O O O O O O Nb Nb O Y Y Y Nb O O O O Y Nb O O O O O", "tags": "010001100100101110101101100111011110100001101111011100001100000110101010222211121121122122122121222111221222211122111111122211121211212121222211111111111111111111111111", "positions_angstrom": [[2.609, 7.785, 8.52], [6.857, 4.997, 11.954], [5.663, 5.964, 8.737], [4.306, 8.141, 6.571], [8.296, 1.01, 6.408], [8.936, 9.051, 11.567], [9.056, 2.493, 11.122], [8.242, 5.737, 7.732], [5.286, 4.387, 8.67], [8.637, 2.959, 16.719], [10.488, 8.053, 6.685], [6.395, 3.799, 7.661], [3.041, 2.586, 12.158], [2.153, 3.563, 5.951], [5.277, 3.819, 10.179], [1.15, 9.765, 9.832], [2.28, 4.043, 12.102], [8.825, 5.439, 6.245], [1.255, 8.147, 9.41], [3.838, 4.085, 8.008], [4.642, 1.058, 10.5], [3.14, 5.293, 12.74], [0.274, 1.742, 6.241], [7.509, 2.663, 10.699], [2.392, 9.81, 14.896], [6.728, 1.001, 6.738], [0.624, 3.317, 6.486], [3.682, 9.505, 13.97], [7.792, 6.658, 10.043], [9.761, 1.045, 10.9], [6.477, 1.127, 8.366], [5.706, 0.235, 9.544], [0.92, 3.85, 13.016], [6.692, 9.969, 10.56], [5.592, 2.562, 12.475], [6.797, 8.0, 7.756], [0.877, 3.412, 9.6], [1.538, 8.068, 6.168], [9.853, 0.628, 8.436], [2.889, 5.972, 6.496], [6.051, 10.086, 6.314], [2.884, 6.562, 13.768], [1.374, 1.859, 9.657], [4.785, 4.361, 5.592], [4.095, 0.302, 13.022], [1.904, 4.281, 10.524], [4.318, 1.593, 12.002], [0.311, 0.629, 9.719], [9.567, 6.902, 5.947], [9.916, 3.577, 10.292], [7.392, 9.284, 11.883], [7.652, 6.441, 11.659], [9.976, 4.324, 5.916], [4.895, 9.647, 8.636], [7.15, 6.618, 8.549], [6.222, 2.207, 5.754], [3.634, 6.281, 15.22], [1.113, 7.446, 10.828], [7.487, 4.775, 5.482], [0.604, 3.731, 8.04], [3.409, 4.463, 6.474], [5.507, 8.925, 7.318], [6.265, 3.812, 6.04], [6.343, 3.566, 11.376], [3.424, 8.054, 13.248], [0.049, 7.833, 8.337], [9.076, 2.792, 12.705], [2.859, 7.511, 6.936], [9.07, 6.327, 12.481], [9.984, 9.557, 6.336], [3.506, 9.14, 17.278], [9.77, 0.587, 6.829], [8.864, 3.579, 22.504], [1.871, 8.83, 22.51], [7.115, 10.244, 22.989], [3.615, 1.184, 24.518], [0.425, 2.261, 20.278], [1.958, 8.564, 20.41], [1.892, 3.737, 20.433], [5.366, 2.331, 24.092], [3.371, 2.547, 19.763], [8.724, 7.063, 17.598], [3.62, 8.875, 24.469], [10.436, 0.814, 19.027], [5.654, 7.058, 17.249], [1.868, 6.108, 22.701], [7.117, 6.434, 24.513], [7.322, 9.308, 16.347], [7.116, 4.994, 22.988], [1.867, 3.58, 22.506], [10.438, 10.028, 20.836], [5.369, 3.577, 22.505], [3.616, 10.243, 22.992], [7.141, 7.288, 19.993], [8.866, 8.828, 22.507], [9.096, 3.564, 20.368], [0.118, 6.434, 24.515], [5.365, 0.856, 22.703], [7.117, 1.185, 24.514], [5.687, 9.456, 18.807], [1.391, 3.293, 16.959], [1.352, 2.441, 15.175], [8.865, 2.331, 24.089], [3.618, 3.626, 24.463], [0.214, 7.506, 19.878], [1.869, 7.579, 24.093], [1.867, 0.858, 22.702], [0.116, 1.186, 24.516], [3.618, 6.432, 24.514], [3.615, 4.779, 20.926], [0.148, 4.732, 21.01], [5.299, 4.917, 18.603], [0.116, 10.245, 22.992], [3.617, 4.994, 22.987], [8.864, 8.662, 20.372], [7.165, 10.23, 13.182], [5.158, 3.63, 20.198], [7.286, 5.719, 18.507], [7.126, 4.399, 20.524], [1.266, 6.698, 13.88], [0.12, 0.44, 13.529], [5.367, 7.58, 24.089], [1.867, 2.331, 24.091], [0.116, 8.876, 24.467], [5.426, 8.404, 20.496], [1.324, 4.488, 18.691], [5.775, 1.808, 19.472], [8.866, 0.855, 22.701], [0.257, 6.198, 18.128], [5.365, 8.828, 22.504], [1.572, 9.786, 16.717], [7.166, 9.837, 20.86], [5.367, 6.106, 22.699], [9.979, 2.612, 17.623], [7.114, 8.877, 24.464], [8.527, 1.753, 19.55], [7.117, 3.628, 24.465], [3.656, 10.027, 20.813], [0.114, 3.627, 24.462], [0.116, 4.995, 22.988], [8.867, 7.58, 24.092], [8.867, 6.107, 22.701], [1.594, 9.838, 18.905], [7.089, 0.631, 18.568], [3.337, 3.986, 16.843], [0.331, 5.067, 16.379], [1.753, 1.306, 17.634], [7.715, 4.234, 17.112], [0.569, 8.008, 17.041], [8.848, 9.807, 18.71], [9.172, 8.571, 16.431], [0.015, 2.148, 13.893], [9.392, 7.781, 14.825], [0.045, 8.237, 12.503], [10.065, 5.414, 14.267], [3.781, 0.649, 18.866], [3.948, 5.712, 17.076], [9.156, 5.109, 19.058], [10.123, 10.274, 16.448], [7.719, 1.599, 16.799], [9.17, 3.07, 15.162], [6.662, 0.527, 15.007], [5.288, 8.938, 16.877], [3.654, 7.544, 20.232], [5.003, 9.35, 14.96], [2.583, 6.487, 17.871], [6.791, 7.746, 12.163], [5.436, 0.494, 17.02]]}, "structure_after_r2SCAN": {"cell_angstrom": [10.5, 10.5, 30.0], "elements": "O O O O O O Si O Si Si Si O O O O O Si Si Si O O O O O O Si Si Si O O O Si O O O O Si O O O O Si O O O O Si Si O O Si Si O O Si O O O O O Si Si Si Si O O O Si O O O Si O O Hf O O Hf Hf Hf O O O Hf O O O O Hf O O O Hf O O Hf O O O O Hf O Hf O O Hf O O O O O O Hf Hf Hf O Hf Hf O O O Hf Hf O Hf O O O Hf O Hf O O O O O O O O Hf Hf O O Hf O O O O O O Nb Nb O Y Y Y Nb O O O O Y Nb O O O O O", "tags": "010001100100101110101101100111011110100001101111011100001100000110101010222211121121122122122121222111221222211122111111122211121211212121222211111111111111111111111111", "positions_angstrom": [[2.609, 7.785, 8.52], [6.839, 5.018, 11.959], [5.663, 5.964, 8.737], [4.306, 8.141, 6.571], [8.296, 1.01, 6.408], [9.074, 8.971, 11.281], [9.138, 2.704, 11.119], [8.242, 5.737, 7.732], [5.286, 4.387, 8.67], [8.811, 2.226, 16.453], [10.488, 8.053, 6.685], [6.395, 3.799, 7.661], [3.183, 2.346, 12.089], [2.153, 3.563, 5.951], [5.29, 3.802, 10.174], [1.082, 9.718, 9.914], [2.488, 3.808, 11.941], [8.825, 5.439, 6.245], [1.259, 8.113, 9.398], [3.838, 4.085, 8.008], [4.746, 1.042, 10.415], [3.385, 5.032, 12.539], [0.274, 1.742, 6.241], [7.615, 2.802, 10.64], [2.621, 9.454, 14.509], [6.728, 1.001, 6.738], [0.624, 3.317, 6.486], [3.954, 9.204, 13.633], [7.798, 6.636, 10.023], [9.85, 1.212, 11.006], [6.477, 1.127, 8.366], [5.771, 0.191, 9.499], [1.113, 3.564, 12.785], [6.77, 9.915, 10.478], [5.723, 2.492, 12.42], [6.797, 8.0, 7.756], [0.982, 3.382, 9.551], [1.538, 8.068, 6.168], [9.853, 0.628, 8.436], [2.889, 5.972, 6.496], [6.051, 10.086, 6.314], [3.081, 6.346, 13.465], [1.382, 1.803, 9.616], [4.785, 4.361, 5.592], [4.369, 0.093, 12.852], [2.138, 4.146, 10.387], [4.511, 1.462, 11.94], [0.288, 0.608, 9.742], [9.567, 6.902, 5.947], [10.069, 3.703, 10.291], [7.575, 9.249, 11.736], [7.693, 6.419, 11.626], [9.976, 4.324, 5.916], [4.895, 9.647, 8.636], [7.15, 6.618, 8.549], [6.222, 2.207, 5.754], [3.849, 6.063, 14.914], [1.195, 7.305, 10.751], [7.487, 4.775, 5.482], [0.604, 3.731, 8.04], [3.409, 4.463, 6.474], [5.507, 8.925, 7.318], [6.265, 3.812, 6.04], [6.377, 3.583, 11.35], [3.692, 7.776, 12.878], [0.049, 7.833, 8.337], [9.182, 3.032, 12.706], [2.859, 7.511, 6.936], [9.138, 6.236, 12.351], [9.984, 9.557, 6.336], [3.701, 8.521, 16.848], [9.77, 0.587, 6.829], [9.108, 2.872, 22.044], [2.115, 8.123, 22.05], [7.358, 9.536, 22.529], [3.858, 0.476, 24.058], [0.75, 1.608, 19.766], [2.201, 7.92, 19.952], [2.128, 3.107, 19.947], [5.61, 1.623, 23.632], [3.608, 2.068, 19.064], [8.914, 6.452, 17.062], [3.863, 8.168, 24.009], [10.618, 0.094, 18.612], [5.896, 6.496, 16.845], [2.111, 5.401, 22.241], [7.361, 5.727, 24.053], [7.492, 8.838, 16.077], [7.36, 4.286, 22.528], [2.11, 2.873, 22.046], [10.696, 9.308, 20.404], [5.613, 2.87, 22.045], [3.859, 9.535, 22.532], [7.388, 6.6, 19.573], [9.11, 8.12, 22.047], [9.377, 2.915, 19.833], [0.361, 5.727, 24.055], [5.608, 0.149, 22.243], [7.36, 0.478, 24.054], [5.836, 8.765, 18.432], [1.643, 2.688, 16.558], [1.362, 1.922, 14.735], [9.109, 1.624, 23.629], [3.861, 2.918, 24.003], [0.436, 6.85, 19.418], [2.112, 6.872, 23.633], [2.11, 0.15, 22.242], [0.359, 0.478, 24.056], [3.862, 5.725, 24.054], [3.865, 4.116, 20.486], [0.381, 4.072, 20.543], [5.524, 4.303, 18.093], [0.36, 9.537, 22.532], [3.86, 4.286, 22.527], [9.139, 7.86, 19.962], [7.458, 10.239, 13.011], [5.395, 3.022, 19.708], [7.513, 5.101, 17.978], [7.383, 3.702, 20.012], [1.468, 6.481, 13.598], [0.303, -0.051, 13.176], [5.611, 6.873, 23.629], [2.11, 1.623, 23.631], [0.359, 8.168, 24.007], [5.646, 7.664, 20.054], [1.516, 3.901, 18.22], [5.94, 1.109, 19.32], [9.11, 0.147, 22.241], [0.448, 5.589, 17.575], [5.608, 8.121, 22.044], [1.825, 9.232, 16.311], [7.385, 9.161, 20.412], [5.611, 5.398, 22.239], [10.172, 2.076, 17.351], [7.358, 8.169, 24.004], [8.808, 0.991, 19.331], [7.36, 2.92, 24.005], [3.846, 9.333, 20.388], [0.357, 2.92, 24.002], [0.36, 4.288, 22.528], [9.111, 6.873, 23.632], [9.111, 5.4, 22.241], [1.852, 9.258, 18.492], [7.252, -0.102, 18.509], [3.496, 3.536, 16.242], [0.446, 4.416, 15.884], [2.095, 0.725, 17.106], [7.965, 3.602, 16.619], [0.766, 7.459, 16.608], [9.028, 9.036, 18.366], [9.348, 8.176, 16.209], [0.043, 1.665, 13.512], [9.608, 7.856, 14.489], [0.155, 8.198, 12.378], [10.316, 5.046, 13.74], [3.959, 0.042, 18.449], [4.137, 5.223, 16.649], [9.378, 4.539, 18.586], [10.38, 9.862, 16.476], [7.819, 0.998, 16.875], [9.087, 1.751, 14.884], [6.905, 0.258, 14.913], [5.502, 8.382, 16.457], [3.871, 6.85, 19.798], [5.27, 8.977, 14.602], [2.748, 5.911, 17.492], [6.929, 7.765, 12.158], [5.56, -0.078, 16.783]]}, "run_times": ["melt and quench of 2 cells with the learned potential PET-MAD, 64 runs (168 atoms): 2,430 to 6,181 s each on 4 vCPUs (AMD EPYC, Intel Xeon).", "r²SCAN relaxation, 128 runs (168 atoms): 105 to 1,023 s each on 16 vCPUs (AMD EPYC, Intel Xeon).", "HSE06 single point, 4 runs (168 atoms): 433 to 1,474 s each on 16 vCPUs (AMD EPYC, Intel Xeon)."]}